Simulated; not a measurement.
{"formula": "EuO", "space_group": "Fm-3m", "property": "sound speeds, the Debye temperature, and rough estimates of the thermal conductivity", "method": {"name": "Christoffel's equation for sound, starting from the crystal as relaxed in BLYP", "program": "dft", "run_in": "BLYP", "by_quantity": ["Debye temperature, longitudinal speed of sound, transverse speed of sound: BLYP, from the elastic constants"], "in_general": "The elastic constants, from strained cells in the ground state's own method, give the speeds and the Debye temperature. Cahill's model gives the conductivity of a glass, and Slack's formula a rough one for the crystal, with no scattering calculated and the anharmonicity guessed from Poisson's ratio. In our test on 51 measured crystals, with r²SCAN's elastic constants, Slack's was typically off by a factor of 2.6, either way. The ground state's own program gives the stresses. Our own scripts fit the elastic constants to them, and apply the published formulas.", "caveats": ["The ground state's runs didn't search the filling of the open d or f shell, so a state of lower energy, perhaps with a gap, may have been missed."]}, "values": {"longitudinal_sound_speed_of_a_polycrystal_in_km/s": 4.49, "shear_sound_speed_of_a_polycrystal_in_km/s": 2.66, "Debye_mean_of_the_sound_speeds_in_km/s": 2.94, "highest_sound_speed_in_any_direction_in_km/s": 4.58, "lowest_sound_speed_in_any_direction_in_km/s": 2.59, "acoustic_impedance_of_a_polycrystal_in_MRayl": 36.8, "Debye_temperature_from_the_elastic_constants_in_K": 341, "least_lattice_thermal_conductivity_at_300_K_by_Cahill's_model_in_W/(m_K)": 0.76, "lattice_thermal_conductivity_at_300_K_by_Slack's_formula_in_W/(m_K)": null}, "structure": {"cell": {"a": 5.143}, "sites": [["Eu", "4a", 0, 0, 0], ["O", "4b", 0.5, 0.5, 0.5]], "relaxed_in": "BLYP", "starting_structure": "a measured one from the Crystallography Open Database"}, "notes_on_the_results": {"notes": ["Sound, from the elastic constants by the DFT code's BLYP: in a polycrystal 4.49 km/s lengthwise and 2.66 in shear, from a bulk modulus of 87.8 GPa, a shear modulus of 58.0 GPa and a density of 8.20 g/cm³. Its acoustic impedance is 36.8 MRayl.", "The three waves' speeds in km/s are 4.58, 2.59 and 2.59 along a. Over all directions they range from 2.59 to 4.58.", "Debye temperature: 341 K, from a mean speed of 2.94 km/s, which is over the single crystal's directions and weights the slowest waves most.", "Cahill's model gives 0.76 W/(m K) at 300 K for the conductivity that its lattice would have as a glass, which is roughly the least that it could have.", "In BLYP it is a metal, whose electrons carry and scatter heat, so Slack's estimate is left out."]}, "run_times": {"this_calculation": ["BLYP relaxation in a fixed cell for the elastic constants, 2 runs (2 atoms, 22×22×22 k-mesh, spin-polarised, 1 step): 15 to 20 s each on 16 vCPUs (Intel Xeon).", "BLYP relaxation in a fixed cell for the elastic constants (2 atoms, 22×22×22 k-mesh, spin-polarised, 1 step): 8 s on 4 vCPUs (Intel Xeon).", "Together these used 9.9 vCPU-minutes."]}}